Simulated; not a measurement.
{"step": "Ir(EtCp)(cod)* → Ir(EtCp)* + cod*", "abbreviations": {"EtCp": "ethylcyclopentadienyl, C7H9", "cod": "1,5-cyclooctadiene, C8H12"}, "face": "Ir(211)", "about": "Part of a network of reactions for the thermal atomic layer deposition of Ir on itself. The slab was cut from the crystal at rev-vdW-DF2's lattice (a = 3.859 Å), and is 8.5 Å thick, with its lowest 50% of atoms held. It has (111) terraces three atoms wide, between (100) steps. In rev-vdW-DF2's tests of this slab with Cl, CO and an adatom, a finer k-mesh than the energies' moved an energy of adsorption by up to 0.008 eV (0.4%), a wider cell (where the site was the same) by 0.009 eV (0.5%), and more held layers by 0.02 eV (1.2%), where the percentages are of those energies' mean size.", "method": "Plane-wave PAW DFT in our DFT code. rev-vdW-DF2 made the structures and vibrations, from starts that learned potentials proposed, and r²SCAN+rVV10, optB88-vdW and RPBE are single points on those structures. optB88-vdW is close kin to rev-vdW-DF2, so their agreement shows little, and RPBE has no dispersion, so it binds large fragments too weakly. A star marks what is adsorbed. Each fragment is alone in its cell on a clean face, where a film that grows is crowded and rough. Energies are electronic, with no zero-point energy unless they say so. The slab is Ir120, with its lowest 60 atoms held, in a cell of 1.82 nm² by 30 Å, with a dipole correction. Its k-mesh is 2×2 shifted for structures and 2×2 shifted for energies, which are extrapolated from a Gaussian smearing of 0.2 eV. Each energy had a search for lower electronic states. rev-vdW-DF2's also tested for a magnet, and the other methods have spin only where it found one. Wavenumbers are with the slab held still, so by the reduced mass the stretch of a bond to one of its atoms is too low, by up to about half where that atom is much the lighter. Reactants and products are each at their lowest found, and apart, from runs that aren't among those timed here. For a metal complex that any cycle doses, a whole silane, H2, O2, O3 and N2O, that is only among the forms in which it lands from the gas. Free molecules and solids were relaxed in rev-vdW-DF2 too, in cells and meshes of their own, and each method has one cutoff for them and the slab. Atoms count as bonded within 1.22 times the sum of their covalent radii plus 0.1 Å, and hollows of different stacking aren't told apart.", "search": "The learned potential PET-MAD began 32 scans, and refined the lowest, which it also tried at 24 other places. Another learned potential climbed from 32 copies of the lowest tops. A second search began from a low pose of Ir(EtCp)(cod)* that DFT had relaxed. DFT tried 7 of the lowest paths, and a lower one may exist. Moves between sites and conformers are taken to be faster than the step. One calculator jumped between all these structures, which is the likely cause of any warning on its trajectory's energy.", "known_errors": ["Against 15 barriers of small molecules on Ru, Rh, Ir and NiAl, derived from measurements (three are those of functionals that match molecular beams, one of them RPBE), the mean absolute error was 0.41 eV (46% of the mean size) in rev-vdW-DF2, 0.50 (55%) in r²SCAN+rVV10, 0.35 (39%) in optB88-vdW and 0.16 (18%) in RPBE. On average rev-vdW-DF2 put the 7 from the gas 0.56 eV (77%) too low, the 5 splittings on the surface 0.29 eV (31%) too low and the 3 recombinations 0.28 eV (22%) too high. In rev-vdW-DF2, 29 differences between them of over 0.2 eV (0.87 on average) were 58% off, and 86% had the right sign. So rev-vdW-DF2 missed our pass mark (0.2 eV and 25%, with differences under 50% off and 85% right in sign). RPBE met it. Trends between faces are barely tested. No measured case had a halogen, a precursor or a large ligand, or was on Mo or a silicide.", "In all 26 whole reactions that were checked against tabulated enthalpies (of metal halides, carbonyls and RuO₄), all four methods put the way from the gaseous precursor to the film too far uphill, by a mean 1.6 to 1.9 eV a molecule (47% to 57% of the mean size). Their spread doesn't show this error, and how it's shared among the steps is unknown.", "A random 162 steps were searched again on PET-MAD alone, about three times as hard and from another seed. In rev-vdW-DF2 its top was over 0.1 eV lower (about 14% of a typical barrier) in 24, and that much higher in 11. Only 10 of the lower ones were converged saddles that lead to the products, and those were at most 0.5 eV lower.", "As a test of the program alone, VASP made r²SCAN+rVV10 single points on the same structures for 1099 steps of smaller fragments without spin. Its barriers differed from our DFT code's by a mean 0.004 eV (0.6% of their mean size), and by at most 0.03."], "outcome": "The top is a saddle that was converged on DFT's forces, with a negative curvature along its mode. DFT relaxations from its two sides gave the structures before and after it. Those could stop at 0.05 eV/Å, so either may be a shelf and no true minimum. It's the highest point of a path of several stages, not all of which DFT followed.", "top_above_the_reactants_eV": {"r²SCAN+rVV10": 0.86, "optB88-vdW": 0.6, "RPBE": 0.32}, "top_above_the_free_molecule_eV": {"rev-vdW-DF2": -3.59, "r²SCAN+rVV10": -4.28, "optB88-vdW": -3.56, "RPBE": -0.29, "range": "3.99 eV, 136% of their mean size (0.72 eV without RPBE)", "signs": "agree"}, "reaction_energy_eV": {"rev-vdW-DF2": -1.56, "r²SCAN+rVV10": -1.68, "optB88-vdW": -1.65, "RPBE": -2.35, "range": "0.79 eV, 44% of their mean size (0.12 eV without RPBE)", "signs": "agree"}, "rates": {"about": "By transition-state theory, at kT/h over the highest in free energy of the top and the two sides, with no tunnelling, diffusion or count of equivalent paths. Where two fragments meet, a constant is per site, and is to be multiplied by both coverages. The adsorbate's atoms vibrate harmonically on a rigid slab, with imaginary modes and those under 50 cm⁻¹ raised to that, which understates the entropy of what is loosely bound.", "°C": [200, 300, 400], "forward": {"rev-vdW-DF2_zero_point_change_to_the_top_eV": -0.08, "rev-vdW-DF2_prefactor_over_the_top_at_300_°C_per_s": "7.9e+13", "log10_rate_constant_per_s": {"rev-vdW-DF2": [6.6, 8.0, 8.9], "r²SCAN+rVV10": [5.5, 7.0, 8.1], "optB88-vdW": [8.3, 9.3, 10.1], "RPBE": [11.2, 11.8, 12.2], "range": [5.7, 4.8, 4.1], "range_without_RPBE": [2.8, 2.3, 2.0]}}, "backward": {"rev-vdW-DF2_zero_point_change_to_the_top_eV": -0.13, "rev-vdW-DF2_prefactor_over_the_top_at_300_°C_per_s": "3.9e+12", "log10_rate_constant_per_s": {"rev-vdW-DF2": [-10.7, -6.6, -3.8], "r²SCAN+rVV10": [-13.0, -8.5, -5.4], "optB88-vdW": [-10.0, -6.0, -3.2], "RPBE": [-14.5, -9.7, -6.4], "range": [4.5, 3.7, 3.2], "range_without_RPBE": [3.0, 2.5, 2.2]}}, "from_the_gas": {"about": "Of an ideal gas that is trapped at every collision, and then either leaves or takes this step, on 15 sites a nm².", "collisions_per_site_and_s_at_10_Pa": [4100.0, 3700.0, 3400.0], "log10_chance_per_collision": {"rev-vdW-DF2": [0.0, 0.0, 0.0], "r²SCAN+rVV10": [0.0, 0.0, 0.0], "optB88-vdW": [0.0, 0.0, 0.0], "RPBE": [-2.1, -2.8, -3.3], "range": [2.1, 2.8, 3.3], "range_without_RPBE": [0.0, 0.0, 0.0]}}}, "in_rev-vdW-DF2": {"apart": {"Ir(EtCp)(cod)*": "Ir to 5 Ir; C to 1 Ir (×5)", "Ir(EtCp)*": "Ir to 5 Ir; C to 1 Ir (×4)", "cod*": "C to 1 Ir (×4)"}, "along_the_path": {"before": {"eV_against_the_top_on_the_structures_mesh": -1.06, "parting_Ir1–C18_Å": 2.22, "bonded": "Ir to 5 Ir; C to 1 Ir (×6)"}, "top": {"eV_against_the_top_on_the_structures_mesh": 0.0, "parting_Ir1–C18_Å": 3.51, "bonded": "Ir to 5 Ir; C to 1 Ir (×6)"}, "after": {"eV_against_the_top_on_the_structures_mesh": -0.1, "parting_Ir1–C18_Å": 4.21, "bonded": "Ir to 5 Ir; C to 1 Ir (×6)"}}, "at_the_top": {"bonds_to_the_slab_Å": {"Ir1–Ir(s)": [2.58, 2.61, 2.68, 2.68, 2.68], "C9–Ir(s)": [2.08], "C10–Ir(s)": [2.21], "C12–Ir(s)": [2.16], "C16–Ir(s)": [2.19], "C28–Ir(s)": [2.17], "C30–Ir(s)": [2.15]}, "own_bonds_Å": {"C2–C6": 1.52, "C6–C9": 1.53, "C9–C10": 1.51, "C10–C12": 1.5, "Ir1–C14": 2.08, "C12–C14": 1.52, "C9–C16": 1.51, "C14–C16": 1.51, "C18–C20": 1.34, "C20–C22": 1.51, "C22–C25": 1.55, "C25–C28": 1.52, "C28–C30": 1.5, "C30–C32": 1.53, "C18–C35": 1.5, "C32–C35": 1.53}, "bader_charge_e": -0.27, "bader_charges_e": {"Ir1": 0.12, "C2": 0.02, "C6": 0.06, "C9": -0.09, "C10": -0.09, "C12": -0.09, "C14": -0.11, "C16": -0.11, "C18": -0.05, "C20": -0.05, "C22": 0.04, "C25": 0.04, "C28": -0.1, "C30": -0.12, "C32": 0.05, "C35": 0.02}, "work_function_eV": {"clean": 5.53, "with_it": 4.46}, "d_band_centre_of_the_bonded_atoms_when_clean_eV": -2.1, "largest_move_of_a_slab_atom_Å": 0.18, "wavenumbers_cm-1": "62i 48 59 84 93 102 107 110 128 142 168 178 192 210 221 259 274 296 307 310 323 348 394 402 419 454 492 517 552 584 604 662 671 693 716 726 772 779 783 794 807 849 864 867 876 890 922 930 948 950 964 974 976 986 1000 1009 1013 1029 1043 1063 1102 1126 1140 1152 1164 1172 1187 1198 1221 1226 1236 1238 1255 1267 1276 1297 1298 1318 1320 1335 1344 1361 1370 1381 1387 1408 1414 1426 1445 1647 2477 2608 2806 2851 2869 2890 2894 2909 2935 2938 2948 2951 2954 2964 2969 2970 2987 2989 3020 3023 3045", "structure_Å": "Ir1 0.00 0.00 0.76; C2 -0.10 -6.25 2.84; H3 -0.76 -6.81 2.11; H4 0.95 -6.38 2.53; H5 -0.25 -6.75 3.80; C6 -0.50 -4.79 2.89; H7 0.08 -4.30 3.70; H8 -1.56 -4.70 3.18; C9 -0.27 -3.95 1.63; C10 1.10 -3.94 1.02; H11 1.72 -4.81 1.28; C12 1.75 -2.60 1.27; H13 2.61 -2.65 1.96; C14 0.65 -1.69 1.79; H15 0.92 -1.23 2.76; C16 -0.63 -2.50 1.81; H17 -1.32 -2.30 2.65; C18 0.69 2.40 3.23; H19 1.78 2.42 3.11; C20 0.19 1.53 4.12; H21 0.91 0.91 4.66; C22 -1.26 1.19 4.35; H23 -1.84 2.05 4.71; H24 -1.32 0.43 5.15; C25 -1.92 0.60 3.08; H26 -1.05 0.13 2.52; H27 -2.55 -0.27 3.33; C28 -2.74 1.50 2.17; H29 -3.80 1.24 2.27; C30 -2.62 2.99 2.11; H31 -3.58 3.45 2.45; C32 -1.47 3.79 2.69; H33 -1.60 4.82 2.32; H34 -1.59 3.87 3.79; C35 -0.02 3.41 2.38; H36 0.06 3.11 1.31; H37 0.59 4.34 2.42; Ir(s) -0.20 1.41 -1.42; Ir(s) 0.35 -1.33 -1.42; Ir(s) 2.25 0.46 -0.62; Ir(s) -1.83 -1.83 0.10; Ir(s) -2.43 0.93 0.10; Ir(s) -1.45 -4.49 0.00; Ir(s) 0.91 -4.02 -1.19; Ir(s) 2.77 -2.21 -0.59; Ir(s) -3.03 3.52 0.06"}}, "notes": ["Whatever has over nine atoms other than H is in a wider cell than the rest. Each energy is taken against its own cell's clean slab."], "doubts": ["Some of these results are doubtful; see the notes after them."], "notes_on_the_results": {"doubts": ["Ir(EtCp)(cod)* has a ring that lies on the slab, and holds its Ir by only one carbon, so it's well on the way to splitting.", "Ir(EtCp)* has a ring that lies on the slab, and holds its Ir by only one carbon, so it's well on the way to splitting."]}, "run_times": ["a search for a fragment's poses with the learned potential PET-MAD (157 atoms): 911 s on 16 vCPUs (AMD EPYC).", "a search for a step's saddles with the learned potential PET-MAD, 2 runs (157 atoms): 4,660 to 6,166 s each on 16 vCPUs (AMD EPYC, Intel Xeon).", "rev-vdW-DF2 search for a saddle and its ends in our DFT code, with the learned potential PET-MAD choosing the steps, 4 runs (157 atoms): 3,195 to 23,403 s each on 16 vCPUs (AMD EPYC, Intel Xeon).", "rev-vdW-DF2 relaxation of a slab in our DFT code (120 atoms): 117 s on 16 vCPUs (AMD EPYC).", "rev-vdW-DF2 single point on a slab in our DFT code, with a search for lower electronic states, 3 runs (120 to 157 atoms): 68 to 1,151 s each on 16 vCPUs (AMD EPYC, Intel Xeon).", "r²SCAN+rVV10 single point on a slab in our DFT code, with a search for lower electronic states, 2 runs (120 to 157 atoms): 256 to 356 s each on 16 vCPUs (AMD EPYC).", "optB88-vdW single point on a slab in our DFT code, with a search for lower electronic states, 2 runs (120 to 157 atoms): 85 to 267 s each on 16 vCPUs (AMD EPYC, Intel Xeon).", "RPBE single point on a slab in our DFT code, with a search for lower electronic states, 2 runs (120 to 157 atoms): 68 to 192 s each on 16 vCPUs (AMD EPYC, Intel Xeon).", "searches for saddles and their ends with a learned potential, and not DFT (157 atoms): 55 s on one shared H100.", "rev-vdW-DF2 relaxation of a held top in our DFT code, with the learned potential PET-MAD choosing the steps, 2 runs (157 atoms): 576 to 804 s each on 16 vCPUs (AMD EPYC, Intel Xeon).", "rev-vdW-DF2 force constants of an adsorbate by finite differences in our DFT code, 7 runs (157 atoms): 1,544 to 4,623 s each on 16 vCPUs (AMD EPYC, Intel Xeon)."]}